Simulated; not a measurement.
{"formula": "CdCl2", "space_group": "R-3m", "property": "the electronic and static permittivities, Born charges and optical vibrations at Γ", "method": {"name": "the dielectric response, starting from the crystal as relaxed in HSE06+D3", "program": "our DFT code", "run_in": "HSE06+D3", "as_run": ["Our DFT code calculated the response to a field and the vibrations at Γ by perturbation theory in HSE06+D3, for the relaxed crystal."], "by_quantity": ["birefringence: HSE06+D3, of the electrons alone, at long wavelengths; in size", "refractive index: HSE06+D3, of the electrons alone, at long wavelengths"], "in_general": "Perturbation theory gives the electronic permittivity and, except in most magnets, the Born charges. Where it can't take the ground state's functional, another stands in. Harmonic vibrations give the ions' part. Against measurements, r²SCAN's electronic permittivity was typically 5% off (HSE06's 2%), at worst 31% high or 66% low, and the top frequency 3%. Across 120 crystals, r²SCAN's static permittivity was typically 4% off below 20, and 21% above. Our DFT code gives the electrons' response and force constants. A repeat uses VASP. Our own scripts take slopes where runs give only forces or Berry phases, impose symmetry and sum rules, find the modes, and apply Gonze and Lee's formulas."}, "notes": ["Our DFT code calculated the response to a field and the vibrations at Γ by perturbation theory in HSE06+D3, for the relaxed crystal."], "values": {"electronic_permittivity": 3.23, "static_permittivity": 6.6, "refractive_index": 1.797, "birefringence": 0.138, "lowest_optical_vibration_at_Γ_in_cm⁻¹": 134, "highest_vibration_at_Γ_without_the_longitudinal_shift_in_cm⁻¹": 236, "highest_vibration_at_Γ_with_the_longitudinal_shift_in_cm⁻¹": 239}, "structure": {"cell": {"a": 3.834, "c": 17.233}, "sites": [["Cd", "3a", 0, 0, 0], ["Cl", "6c", 0, 0, 0.2509]], "relaxed_in": "HSE06+D3", "starting_structure": "a measured one from the Crystallography Open Database"}, "notes_on_the_results": {"notes": ["Electronic permittivity ε∞, with the ions held: 3.39 in the plane of a and b and 2.90 along c, with a mean of 3.23. Well below the gap and above the vibrations, the mean gives a refractive index of 1.797, and the birefringence is 0.138, with the lower index for a field along c.", "Born charges in e, as means over directions: Cd +2.32 (principal values +1.67, +2.65 and +2.65), Cl −1.16 (principal values −1.32, −1.32 and −0.83).", "Static permittivity, with the ions free and the cell held: 7.93 in the plane of a and b and 3.92 along c, with a mean of 6.60. Of the 3.37 that the ions add to the mean, 3.03 comes from the vibration at 155 cm⁻¹ (kinetic energy 61% Cl and 39% Cd) and 0.34 from that at 205 cm⁻¹ (61% Cl and 39% Cd). The polar vibrations' mean frequency, weighted by what each adds and taken over inverse squares, is 158 cm⁻¹.", "Optical vibrations at Γ, without the longitudinal shift, in cm⁻¹: 134 (×2), 155* (×2), 205*, 236. Those marked * are infrared-active. The lowest one's kinetic energy is 100% Cl, and the highest one's 100% Cl. With the field that a long polar wave brings, the highest frequency in any direction is 239 cm⁻¹, and that vibration's kinetic energy is 61% Cl and 39% Cd."]}, "run_times": {"this_calculation": ["Our DFT code, HSE06+D3 DFPT Γ-point phonons with their ground state (3 atoms, 196 k-points): 1.9 min on 16 vCPUs (AMD EPYC).", "Our DFT code, HSE06 single point (3 atoms, 32 k-points): 3 s on 16 vCPUs (Intel Xeon).", "Our DFT code, HSE06 DFPT permittivity and Born charges with their ground state (3 atoms, 32 k-points, 144-point k-mesh for the field's response in a reduced basis, 3×3×3 k-mesh for the exact exchange in that response): 80 s on 16 vCPUs (AMD EPYC).", "Together these used 52 vCPU-minutes."]}}